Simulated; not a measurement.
{"formula": "CuCo4InSe8", "space_group": "F-43m", "property": "piezoelectric response", "method": {"name": "r²SCAN, from the Berry phases and stresses of strained cells, the Born charges and the vibrations at Γ, at 0 K", "program": "dft", "known_error": "In our tests of r²SCAN on three crystals like wurtzite, d₃₃ was 2 to 20% from the measured one, and a soft crystal's coefficients, or those whose electrons' and atoms' parts largely cancel, can be much further off."}, "notes": ["The coefficients are the independent ones of one domain, in Voigt's notation, with x along a and y in the plane of a and b. e is for a held strain, and d for a free crystal. Both change sign in the inverted crystal.", "The remaining notes are on the crystal's structure and ground state.", "r²SCAN puts Cu's and Ag's filled d levels too high, so such a compound's gap is typically 0.6 to 1.1 eV too narrow, and can close."], "structure": {"cell": {"a": 10.216}, "sites": [["Cu", "4a", 0, 0, 0], ["Co", "16e", 0.6277, 0.6277, 0.6277], ["In", "4c", 0.25, 0.25, 0.25], ["Se", "16e", 0.3935, 0.3935, 0.3935], ["Se", "16e", 0.8612, 0.8612, 0.8612]], "relaxed_in": "r²SCAN", "starting_structure": "a calculated one, made by putting other elements into a structure from the Materials Project or the Crystallography Open Database and relaxing it with the learned potential PET-OMat"}, "values": {"largest_longitudinal_e_C_per_m2": 0.24, "largest_longitudinal_d_pC_per_N": 2.3, "largest_shear_d_pC_per_N": 3.9, "size_of_hydrostatic_d_pC_per_N": 0.0, "largest_longitudinal_g_mV_m_per_N": 14.4, "largest_thickness_coupling_k2_percent": 0.2, "largest_shear_thickness_coupling_k2_percent": 0.5, "largest_clamped_film_e31f_C_per_m2": 0.21, "largest_harvesting_figure_GPa": 0.28, "e_C_per_m2": {"e14": 0.2}, "d_pC_per_N": {"d14": 3.9}, "elastic_constants_GPa": {"C11": 138, "C12": 70.9, "C44": 52.4}}, "ground_state": {"method": "r²SCAN", "program": "dft", "energy_above_hull_meV_per_atom": 29, "magnetic_order": "none"}, "notes_on_the_results": {"notes": ["The longitudinal e is largest in size along [111], at +0.24 C/m². Of that, +0.01 comes from the electrons with the atoms held, and +0.23 from the atoms' shifts, to which the vibration at 93 cm⁻¹ (47% In, 30% Se and 21% Cu, by kinetic energy) gives +0.12.", "A plate's most nearly longitudinal thickness vibration has a coupling k² of up to 0.2%, with the plate's normal along [111]. Along it, the static permittivity with the cell held is 17.6, and the stiffness against stretching is 163 GPa. A shear thickness vibration's k² is up to 0.5%, with the normal along [110]. Its motion is along (x, y, z) = (0.00, 0.00, 1.00), with an e of 0.20 C/m² in size and a stiffness at zero field of 52.4 GPa. The static permittivity along that normal is 17.6.", "In a film that its substrate holds in the plane, the transverse coefficient e₃₁,f, which is the charge on its faces for a stretch in the plane, is up to 0.21 C/m² in size, with the film's normal along (x, y, z) = (0.52, 0.52, 0.68). With that normal, e₃₁,f is −0.21 C/m² for a stretch along (x, y, z) = (0.71, −0.71, 0.00), against −0.17 for one across that. Of the −0.21, −0.01 comes from the electrons with the atoms held, and −0.20 from the atoms' shifts, to which the vibration at 93 cm⁻¹ (47% In, 30% Se and 21% Cu, by kinetic energy) gives −0.11. The harvesting figure e₃₁,f²/ε is up to 0.28 GPa, with the normal along (x, y, z) = (0.52, 0.52, 0.68), where the film's relative permittivity is 17.6.", "In size, the largest longitudinal d is 2.3 pC/N, along [111]. The largest voltage coefficient g of a plate with electrodes on its faces, which is d over the free crystal's permittivity, both along its normal, is 14.4 mV m/N, along [111]. The largest shear coefficient of any cut is 3.9 pC/N in size, with the field along [001], and the shear in the plane normal to the field. The crystal isn't polar, so an equal pressure on all sides gives no polarisation."]}, "run_times": {"this_property": ["r²SCAN DFPT Γ-point phonons, permittivity and Born charges with their ground state (14 atoms, 5×5×5 k-mesh, further k-points of its own for the field's response): 3.0 min on 4 vCPUs (AMD EPYC 9R45).", "r²SCAN single point with Berry-phase polarisation, 3 runs (14 atoms, 7×7×7 k-mesh): 26 s to 1.7 min each on 4 vCPUs (Intel Xeon), summing to 3.3 min.", "Together these used 25 vCPU-minutes."]}}